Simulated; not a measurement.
{"formula": "Ir3ZnAl2", "space_group": "P4/mmm", "property": "Mössbauer parameters", "of": {"nucleus": "193Ir"}, "method": {"name": "r²SCAN", "program": "dft", "known_error": "These runs use's own PAW data, which differ from the ground state's."}, "notes": ["Spin–orbit coupling is left out, which can move the gradients at and beside Ir. In our tests it moved some heavy elements' by next to nothing, and Bi's in Bi₂Se₃ by over half."], "caution": "Some of these results are doubtful; see the notes after them.", "values": {"sites": {"Ir1": {"isomer_shift_mm_per_s": -0.49, "quadrupole_splitting_mm_per_s": -0.43, "Vzz_1e21_V_per_m2": -2.77, "asymmetry": 0, "Vzz_axis": "along c"}, "Ir2": {"isomer_shift_mm_per_s": -0.77, "quadrupole_splitting_mm_per_s": 0.5, "Vzz_1e21_V_per_m2": 3.27, "asymmetry": 0, "Vzz_axis": "along c"}}, "mean_isomer_shift_mm_per_s": -0.68}, "structure": {"cell": {"a": 2.991, "c": 9.003}, "sites": [["Ir", "1a", 0, 0, 0], ["Ir", "2g", 0, 0, 0.3286], ["Zn", "1d", 0.5, 0.5, 0.5], ["Al", "2h", 0.5, 0.5, 0.1698]], "relaxed_in": "r²SCAN", "starting_structure": "a calculated one from the Alexandria database"}, "ground_state": {"method": "r²SCAN", "program": "dft", "energy_above_hull_meV_per_atom": 0, "magnetic_order": "none"}, "notes_on_the_results": {"notes": ["The parameters are for atoms at rest. Velocities are for the γ ray of 73 keV. The splitting has the sign of eQVzz, for the ground level's tabulated quadrupole moment Q of +751 mb (Stone, IAEA, INDC(NDS)-0833, 2021). A site's number counts its element's sites in the structure's order.", "At Ir1, a coarser mesh of k-points changes the quadrupole splitting by 0.08 mm/s.", "At Ir2, a coarser mesh of k-points changes the quadrupole splitting by 0.11 mm/s.", "By Löwdin's projections in the DFT code, Ir1's d orbitals hold 8.19 electrons, and dxy + dx²−y² − (dxz + dyz)/2 − dz² is −0.01, with z along the axis of Vzz; Ir2's d orbitals hold 8.32 electrons, and dxy + dx²−y² − (dxz + dyz)/2 − dz² is 0.00, with z along the axis of Vzz. These counts move charge from anions to cations, so they compare only between sites with like neighbours, and to about 0.03 electron. A positive imbalance makes Vzz more positive, but uneven p orbitals, which aren't counted, often outweigh it.", "The isomer shift is against Ir metal, from the density at the nucleus by a straight line that is fitted to the measured shifts of 7 sites. So few sites make the known error itself unsure, and five of them are complex ions, which we calculated in salts of our own choice."]}, "run_times": {"this_property": ["r²SCAN single point with electric field gradients (6 atoms, 4,704 k-points): 27 s on 4 vCPUs (Intel Xeon).", "r²SCAN single point with electric field gradients on a coarser k-mesh as a check (6 atoms, 2,250 k-points): 17 s on 4 vCPUs (Intel Xeon).", "r²SCAN single point (6 atoms, 1,152 k-points): 13 s on 4 vCPUs (AMD EPYC).", "Together these used 3.8 vCPU-minutes."]}}